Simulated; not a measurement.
{"formula": "C13H9MnNO5", "space_group": "Imma", "property": "lattice thermal conductivity", "of": {"temperature_K": 300}, "method": {"name": "harmonic phonons by finite displacements in r²SCAN+rVV10", "program": "Our DFT code for the forces and phonopy 4.13 for the interpolation, with our own scripts for the force constants and sums", "known_error": "In our tests of r²SCAN, 11 of 136 crystals with a measured structure had an imaginary mode, and in 7 crystals whose lowest mode was at 20i to 73i cm⁻¹, VASP's lay within 9 cm⁻¹ of it."}, "notes": ["The remaining notes are on the crystal's structure and ground state.", "Without a U, the gap in r²SCAN+rVV10 of a compound with moments on an open d shell can be several times too narrow.", "r²SCAN+rVV10 can choose the wrong magnetic order, or give one to a crystal that really has none."], "caution": "Some of these results are doubtful; see the notes after them.", "structure": {"cell": {"a": 7.184, "b": 19.56, "c": 9.202}, "sites": [["N", "4e", 0, 0.25, 0.5176], ["H", "4e", 0, 0.25, 0.9331], ["H", "8h", 0, 0.1455, 0.5191], ["H", "8h", 0, 0.14, 0.7937], ["H", "16j", 0.2033, 0.0605, 0.455], ["Mn", "4c", 0.25, 0.25, 0.25], ["C", "4e", 0, 0.25, 0.8157], ["C", "8h", 0, 0.0678, 0.0483], ["C", "8h", 0, 0.1413, 0.0957], ["C", "8h", 0, 0.1897, 0.5889], ["C", "8h", 0, 0.1889, 0.7385], ["C", "16j", 0.1677, 0.0335, 0.0242], ["O", "4e", 0, 0.25, 0.3736], ["O", "16j", 0.156, 0.1699, 0.1118]], "relaxed_in": "r²SCAN+rVV10", "starting_structure": "a measured one from the Crystallography Open Database"}, "values": {"conductivity_W_per_m_K": null}, "ground_state": {"method": "r²SCAN+rVV10", "program": "our DFT code", "energy_above_hull_meV_per_atom": 252, "magnetic_order": "antiferromagnetic"}, "notes_on_the_results": {"notes": ["No conductivity was calculated, since the Boltzmann equation needs every phonon to be real.", "There are imaginary modes at 3 of the 5 wavevectors that were calculated. The lowest calculated mode is 48i cm⁻¹ at Γ. It has 74% of its kinetic energy on C and 22% on H. H moves furthest. So the crystal would distort at 0 K, unless zero-point motion prevents it. Heat can make such a structure stable, which harmonic phonons can't show."]}, "run_times": {"this_property": ["Our DFT code, r²SCAN+rVV10 single point, 229 runs (spin-polarised): from 56 s (58 atoms, 64 k-points) to 2.2 min (116 atoms, 32 k-points) on 16 vCPUs, summing to 6.0 h.", "Our DFT code, PBEsol+U single point, 2 runs (58 atoms, spin-polarised): 13 s (16 k-points) and 28 s (72 k-points) on 16 vCPUs (AMD EPYC).", "Our DFT code, PBEsol+U relaxation (58 atoms, 16 k-points, spin-polarised, 9 steps): 29 s on 16 vCPUs (AMD EPYC).", "Our DFT code, PBEsol+U single point with band energies, 2 runs (58 atoms, 72 k-points, spin-polarised): 46 s (bands at 50 k-points) and 54 s (bands at 36 k-points) on 16 vCPUs (AMD EPYC).", "Our DFT code, PBEsol+U DFPT permittivity and Born charges with their ground state (58 atoms, 24 k-points, further k-points of its own for the field's response, spin-polarised): 1.9 min on 16 vCPUs (AMD EPYC).", "phonopy, phonon spectrum and thermal properties from given force constants (58 atoms): 42 s on 4 vCPUs (AMD EPYC).", "phonopy, phonon density of states from given force constants (58 atoms): 18 s on 4 vCPUs (AMD EPYC).", "Together these used 97 vCPU-hours."]}}